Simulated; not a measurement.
{"formula": "FeAuSb6", "space_group": "C2/m", "property": "plasma frequency and Fermi velocity", "method": {"name": "r²SCAN+rVV10", "program": "The DFT code and BoltzTraP2 26.3.1", "known_error": "In our tests on 28 metals, its plasma frequencies missed the measured ones by 13% in the median and were mostly too high, most of all in the magnets Fe and FeSn, at 1.7 and 2.6 times the measured."}, "notes": ["BoltzTraP2 interpolated the bands from 1062 irreducible k-points. The sums over the Fermi surface are at 300 K, without spin–orbit coupling. The plasma frequency is Drude's, unscreened. All electrons are taken to have one mean free path λ, which isn't calculated. Correlations that make electrons heavier are left out.", "These are the figures of the magnetic order that is given, and can change much with that order.", "The remaining notes are on the crystal's structure and ground state.", "r²SCAN puts the magnetic metals Cr, Fe and Co too low in energy beside many of their compounds, so one that has been made can seem unstable, most of all where that element is among its competing phases.", "r²SCAN+rVV10 can give a metal moments that are too large, or that the real one lacks, and can choose the wrong order."], "structure": {"cell": {"a": 13.159, "b": 9.282, "c": 9.353, "beta": 134.4}, "sites": [["Fe", "4e", 0.25, 0.25, 0], ["Au", "4f", 0.25, 0.25, 0.5], ["Sb", "4i", 0.1421, 0, 0.2915], ["Sb", "4i", 0.1766, 0, 0.0185], ["Sb", "8j", 0.0156, 0.3449, 0.8577], ["Sb", "8j", 0.1533, 0.1599, 0.6694]], "relaxed_in": "r²SCAN+rVV10", "starting_structure": "a calculated one from the Alexandria database"}, "values": {"plasma_frequency_eV": 2.34, "rms_fermi_velocity_1e5_m_per_s": 3.83, "resistivity_times_mean_free_path_1e-16_ohm_m2": 38.3, "lowest_plasma_frequency_eV": 2.15, "highest_plasma_frequency_eV": 2.62, "resistivity_times_mean_free_path_along_best_axis_1e-16_ohm_m2": 31.0, "resistivity_times_mean_free_path_along_worst_axis_1e-16_ohm_m2": 44.2, "spin_polarisation_of_current_percent": 47}, "ground_state": {"method": "r²SCAN+rVV10", "program": "dft", "energy_above_hull_meV_per_atom": 42, "magnetic_order": "ferromagnetic"}, "notes_on_the_results": {"notes": ["The plasma frequency is 2.62 eV at 8° from the normal to the ab plane, 2.21 at 8° from a and 2.15 along b, with a root mean square of 2.34.", "The resistivity times λ is 31.0 × 10⁻¹⁶ Ω m² at 5° from the normal to the ab plane, 42.7 along b and 44.2 at 5° from a, with a harmonic mean of 38.3.", "The mean plasma frequency is 2.00 eV for the majority spin and 1.21 eV for the minority spin, which add in squares. In these sums the two spins have 0.24 and 0.12 states per eV and atom, with root-mean-square velocities of 4.04 and 3.40 × 10⁵ m/s. With one relaxation time, the current's spin polarisation is 47%, in favour of the majority spin."]}, "run_times": {"this_property": ["r²SCAN+rVV10 single point with band energies, 8 runs (16 atoms, 6×6×6 k-mesh, spin-polarised): from 85 s (bands at 143 k-points) to 3.4 min (bands at 57 k-points) on 16 vCPUs, summing to 18 min.", "BoltzTraP2, band interpolation and Boltzmann transport, 4 runs (16 atoms, 11 bands): from 2 s (57 irreducible k-points) to 7 s (1,062 irreducible k-points) on 4 vCPUs (Intel Xeon), summing to 19 s.", "Together these used 5.0 vCPU-hours."]}}